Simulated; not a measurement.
{"formula": "PrMn2O5", "space_group": "Pbam", "property": "band gap and magnetic moments under pressure", "method": {"name": "r²SCAN+U (U = 1.7 eV on Mn), from cells of slightly less and more volume with the shape and atoms relaxed, at 0 K", "program": "our DFT code", "known_error": "In our tests of r²SCAN on nine mostly stiff crystals without moments, the gap's dE/d ln V was on average 1.0 eV from the measured one and its dE/dP 7 meV per GPa, though a soft crystal's error per GPa can be many times that, and those tests say nothing of a magnet's slopes; none of those tests used our PAW files with 4f in the core."}, "notes": ["With 4f held in the core, the band edges are those of the other electrons, and the real crystal may have a 4f level between them.", "The remaining notes are on the crystal's structure and ground state.", "Pr is calculated as trivalent, with its 4f electrons held in the core, so their moment and levels are left out. Its PAW file is pslibrary's, regenerated with an added f projector that was set by agreement with VASP.", "Pr's filled 4f level can really lie above the anions' bands, and narrow the gap greatly.", "In our tests on oxides, the gap in r²SCAN with a U missed measured ones by 0.5 eV on average, and was about as often too wide as too narrow.", "r²SCAN+U can choose the wrong magnetic order, or give one to a crystal that really has none."], "caution": "Some of these results are doubtful; see the notes after them.", "structure": {"cell": {"a": 7.588, "b": 8.686, "c": 5.739}, "sites": [["Pr", "4g", 0.1427, 0.3273, 0], ["Mn", "4e", 0, 0, 0.2584], ["Mn", "4h", 0.0889, 0.6489, 0.5], ["O", "4f", 0, 0.5, 0.2796], ["O", "4g", 0.1549, 0.0505, 0], ["O", "4h", 0.1513, 0.0617, 0.5], ["O", "8i", 0.0961, 0.7944, 0.251]], "relaxed_in": "r²SCAN+U (U = 1.7 eV on Mn)", "starting_structure": "a measured one from the Crystallography Open Database"}, "values": {"gap_slope_with_pressure_meV_per_GPa": 3.8, "gap_slope_with_log_volume_eV": -0.61, "least_direct_gap_slope_with_log_volume_eV": -0.62, "log_moment_slope_with_log_volume": 0.33, "hydrostatic_bulk_modulus_GPa": 161}, "ground_state": {"method": "r²SCAN+U", "program": "our DFT code", "energy_above_hull_meV_per_atom": 0, "band_gap_eV": 1.84, "magnetic_order_without_4f_moments": "antiferromagnetic"}, "notes_on_the_results": {"notes": ["With 2% less and more volume (steps of 0.02 in ln V), and the shape and atoms relaxed, in the same magnetic order, the pressure changes by +3.37 and −3.08 GPa, which is a bulk modulus of 161 GPa. Each 1% of volume changes a by 0.56%, b by 0.21% and c by 0.23%.", "The r²SCAN+U gap changes by +12 meV when squeezed and by −12 meV when stretched, so dE/d ln V is −0.61 eV and dE/dP is 3.8 meV per GPa.", "The least direct gap changes by +12 meV when squeezed and by −13 meV when stretched, so its dE/d ln V is −0.62 eV and its dE/dP is 3.8 meV per GPa.", "The integral of the spin density's size, which is 0.93 μB per atom, changes by −0.64% when squeezed and by +0.67% when stretched, so d ln m/d ln V is 0.33.", "A slope of under 1 eV in the volume is within the method's error, so even its sign is unsure."]}, "run_times": {"this_property": ["Our DFT code, r²SCAN+U relaxation in a fixed cell, 6 runs (64 atoms, 60 k-points, spin-polarised): from 2.0 min (2 steps) to 3.7 min (5 steps) on 16 vCPUs (AMD EPYC), summing to 17 min.", "Our DFT code, r²SCAN+U single point with band energies, 3 runs (64 atoms, 60 k-points, bands at 35 k-points, spin-polarised): 2.3 to 3.5 min each on 16 vCPUs (AMD EPYC), summing to 8.7 min.", "Together these used 6.8 vCPU-hours."]}}